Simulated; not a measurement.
{"subject": "GaP with Se on 3.12% of the P sites (7.7×10²⁰ cm⁻³)", "series": ["Dopants on 3.12% of the P sites of GaP (7.7×10²⁰ cm⁻³)", "Se on P in GaP"], "host": {"name": "GaP", "space_group": "F-43m", "conventional_vectors_ang": {"a": [5.452, 0.0, 0.0], "b": [0.0, 5.452, 0.0], "c": [0.0, 0.0, 5.452]}, "about": "Its lattice was relaxed beforehand in our DFT code, with r²SCAN.", "conduction_edge_at": "0.86 of the way from Γ to X", "valence_edge_at": "Γ"}, "cell": {"about": "One neutral dopant in a periodic cell with the undoped lattice, so the dopants form an ordered array, all of them substitutional, with no pairs, clusters or compensating defects. It doesn't show whether so much can be dissolved, or how much of it would be active in a real sample. In particular, one neutral dopant can't form a negative DX centre by taking another's electron.", "formula": "Ga32P31Se", "nearest_dopants_apart_ang": 10.9, "vectors_ang": [[10.904, 0.0, 0.0], [0.0, 10.904, 0.0], [0.0, 0.0, 10.904]]}, "structure": {"method": "r²SCAN in VASP 6.6.1 (our patched build), on a k-mesh of 3×3×3, through Γ, with our own optimiser. PBEsol first relaxed 6 starts with no symmetry in a cell of 64 atoms: the dopant on its site, with its neighbours moved out or in, with a bond broken in either of two ways, and shaken. r²SCAN then relaxed the lowest few there, each with the symmetry that it nearly had, and the best once more with no symmetry and a bond stretched. A form with less symmetry is taken only if it's lower by about 0.03 eV. In r²SCAN, a dopant whose valence differs from the replaced atom's began with a moment, and unless one is given lost it, or was lower without it. A hybrid's own relaxation, which wasn't run, might trap a carrier that this leaves free.", "site": "P site, beside 4 Ga", "point_group": "-43m", "keeps_the_site's_symmetry": true, "dopant's_move_ang": 0.0, "bonds_ang": ["Ga 2.525", "Ga 2.525", "Ga 2.525", "Ga 2.525"], "the_replaced_atom's_bonds_ang": ["Ga 2.361", "Ga 2.361", "Ga 2.361", "Ga 2.361"], "atoms_near_the_dopant_ang": ["Se 0.000 0.000 0.000", "Ga 1.458 1.458 -1.458", "Ga 1.458 -1.458 1.458", "Ga -1.458 1.458 1.458", "Ga -1.458 -1.458 -1.458", "P 0.013 2.741 2.741", "P -0.013 2.741 -2.741", "P -0.013 -2.741 2.741", "P 0.013 -2.741 -2.741", "P 2.741 0.013 2.741", "P 2.741 -0.013 -2.741", "P 2.741 2.741 0.013", "P 2.741 -2.741 -0.013", "P -2.741 -0.013 2.741", "P -2.741 0.013 -2.741", "P -2.741 2.741 -0.013", "P -2.741 -2.741 0.013"]}, "lattice_strain": {"method": "r²SCAN in VASP 6.6.1 (our patched build): the doped cell's stress, less the undoped cell's and corrected for the plane waves' cutoff and the forces left on its atoms, over the host's stiffness. This is the strain that would free the cell, to first order, averaged over the dopant's orientations. It includes the free carriers' own effect. The bands below are at the undoped lattice, and the gap's further change is the undoped host's under this strain, in r²SCAN.", "known_error": "Against measured lattices, for 17 dopants in Si, Ge, diamond, GaAs, GaSb and two oxides, the median error in the strain over the dopants' density was 0.25 Å³, or 9%, with every sign right, which passed our check. In those oxides, Nb's in SrTiO₃ was 1% too large, and Sn's in In₂O₃ 37% too small. It has no layered host. ", "mean_linear_strain_percent": 0.139, "linear_strain_over_the_dopants'_density_ang3": 1.8, "gap's_further_change_eV": 0.007}, "bands": {"method": "Each method is a self-consistent run in VASP 6.6.1 (our patched build) on the structure above, with a Gaussian smearing of 0.08 eV and no spin–orbit coupling. Our own script unfolds its orbitals by projecting them on the host's Bloch states. A doped cell's band edge is where most of the weight of the host's edge state has gone, so the dopant's own states may lie in the gap beyond it. Where the dopant splits degenerate states, an edge or valley is the mean of those that fold onto one k-point of the cell. Changes are from the same cell with no dopant, and an edge's own shift is against the mean potential at the cores of the host's atoms beyond the dopant's neighbours. A share on an atom is that of the weight within all the atoms' spheres. Carriers count as free where over half of their orbital (or 35%, if that gives a whole number of them) lies on the host's few states nearest the edge, or nearly all on its nearest dozen, and the edge itself holds some. Two filled orbitals that share one such state evenly count as one. The plane waves reach 430 eV, with the PAW files Ga_d_GW, P_GW and Se_GW. The undoped host's Fermi surface for that many carriers comes from fine k-meshes of its primitive cell, in the same method, at 0 K, and gives the rigid bands' values. The unfolded band's shift and slope at 4 pairs of k-points then give the values with the dopant, and those with the same carriers in a uniform background in its place. Those points lie away from the array's Bragg planes, on HSE06's surface for the nearest of 0.5, 1, 2 or 3 carriers in the cell. An ordered array also slows an orbital just by mixing in the host's states that it folds nearby, as a random alloy wouldn't. So the slope is divided by that which the same mixture of up to 14 of the nearest would have in the rigid bands. The Fermi level and the edges keep the array's repulsion between those states, except among nearly level ones, whose mean is taken. The optical mass is ne²/ε₀ωp², with ωp unscreened, so a measured plasma edge lies lower by about √ε∞. It has no enhancement by phonons. None of these functionals has the carriers' dynamical screening, which narrows a real doped crystal's gap, and only the hybrid has part of their exchange. The array folds host states near the conduction edge onto each other, and the dopant's self-consistent potential mixes them. The scattering potential is the root-mean-square matrix element between those that first become nearly level, about 0.03 eV from the edge and 1.15 Å⁻¹ apart, times the cell's volume. Where a second band is nearly level at the same wavevector, the mean includes the element with it too, which may be zero by symmetry. In the Born approximation the rate of scattering between them goes as its square. It isn't a mobility, and says nothing of scattering between other states. It's left out where the dopant mixes them strongly with further levels.", "known_error": "The masses missed our check against measured plasma energies: for 10 pairs of host and dopant, HSE06's median error was 32%, and the meta-GGAs' 19 to 34%. In HSE06, Mo in In₂O₃ got no mass, and counts as a miss. P in Ge was within 1%, Sn in In₂O₃ about 10% too light, C in GaAs 45% too heavy, and Nb in SrTiO₃ 65% too light. Two labs' masses for Al in ZnO themselves differ by a factor of 1.8. The rise of the absorption edge, or of the Fermi level over the valence edge, missed our check: for 10 donors in oxides and GaN, HSE06's was always above the measured one, by a median of 0.24 eV, or 82%, and the meta-GGAs' by 0.23 to 0.29 eV. It had the right order in 39 of the 41 pairs of one lab's samples that differ by over 0.05 eV. The gap's narrowing by carriers missed our check: for Si in β-Ga₂O₃ and Zn in GaAs, HSE06 gave only about 12% of that inferred from measurements, and the meta-GGAs about 5%. In our tests on F in ZnO and Al in Si, a cutoff of 620 eV with finer grids moved the meta-GGAs' change of gap, Fermi level and mass by at most 1%. For Al in 54 atoms of Si, a finer k-mesh moved HSE06's by 3%, 1% and under 1%. The array's shape matters. For 147 dopants in two shapes of cell, scaled to one concentration, r²SCAN's change of gap differed by a median of 0.012 eV (28% of it), and for one in ten by over 0.04 eV, or more than its own size. Between two shapes of cell, for 120 donors and acceptors in r²SCAN, the dopant's effect on the Fermi level differed by a median of 0.006 eV (2% of its depth), and for one in ten by over 0.04 eV (9%). Its effect on the mass differed by under 4% of the mass for nine in ten. ", "HSE06, a screened hybrid": {"k_mesh": "2×2×2, shifted off Γ", "spin": "It was run without spin.", "outcome": "Each dopant gives 1 free electron to the host's conduction band, or 7.7×10²⁰ cm⁻³.", "undoped_gap_eV": 2.262, "gap_change_eV": -0.038, "conduction_edge": {"shift_eV": -0.094, "weight_kept_percent": 84, "on_the_dopant_percent": 3.9, "split_between": [{"shift_eV": -0.094, "weight_percent": 83}, {"shift_eV": 0.207, "weight_percent": 10}]}, "valence_edge": {"shift_eV": -0.056, "weight_kept_percent": 99, "on_the_dopant_percent": 1.9}, "next_valleys": [{"band": "conduction", "at": "L", "from_the_edge_when_undoped_eV": 0.24, "change_eV": 0.055}, {"band": "conduction", "at": "Γ", "from_the_edge_when_undoped_eV": 0.508, "change_eV": 0.016}], "free_electrons": {"with_the_dopant": {"fermi_level_above_the_conduction_edge_eV": 0.244, "fermi_level_above_the_valence_edge_eV": 2.468, "optical_mass_in_electron_masses": 0.404, "unscreened_plasma_energy_eV": 1.62}, "undoped_in_a_uniform_background": {"gap_change_eV": -0.03, "fermi_level_above_the_conduction_edge_eV": 0.232, "optical_mass_in_electron_masses": 0.415, "unscreened_plasma_energy_eV": 1.6}, "undoped_with_rigid_bands": {"fermi_level_above_the_conduction_edge_eV": 0.228, "optical_mass_in_electron_masses": 0.418, "unscreened_plasma_energy_eV": 1.59, "states_at_the_fermi_level_per_eV_cm3": 5.3e+21}}, "band_at_the_fermi_surface": {"slope_over_the_undoped_band's": 1.04, "at_each_pair_of_k_points": [1.13, 1.02, 1.02, 1.01], "with_only_the_seven_nearest_put_down_to_the_array": 1.03, "with_the_array's_own_slowing": 0.87, "weight_kept_percent": 78, "on_the_dopant_percent": 3.3, "mostly_in_its_shell": "s", "on_the_replaced_atom_when_undoped_percent": 1.2}, "scattering_potential_for_electrons_eV_ang3": 130.0}, "r²SCAN, a meta-GGA": {"k_mesh": "6×6×6, shifted off Γ", "spin": "It was run without spin.", "outcome": "Each dopant gives 1 free electron to the host's conduction band, or 7.7×10²⁰ cm⁻³.", "undoped_gap_eV": 1.85, "gap_change_eV": -0.009, "conduction_edge": {"shift_eV": -0.067, "weight_kept_percent": 88, "on_the_dopant_percent": 3.5}, "valence_edge": {"shift_eV": -0.059, "weight_kept_percent": 99, "on_the_dopant_percent": 1.8}, "next_valleys": [{"band": "conduction", "at": "L", "from_the_edge_when_undoped_eV": 0.184, "change_eV": 0.035}, {"band": "conduction", "at": "Γ", "from_the_edge_when_undoped_eV": 0.486, "change_eV": -0.008}], "free_electrons": {"with_the_dopant": {"fermi_level_above_the_conduction_edge_eV": 0.224, "fermi_level_above_the_valence_edge_eV": 2.065, "optical_mass_in_electron_masses": 0.414, "unscreened_plasma_energy_eV": 1.6}, "undoped_in_a_uniform_background": {"gap_change_eV": -0.009, "fermi_level_above_the_conduction_edge_eV": 0.216, "optical_mass_in_electron_masses": 0.417, "unscreened_plasma_energy_eV": 1.6}, "undoped_with_rigid_bands": {"fermi_level_above_the_conduction_edge_eV": 0.215, "optical_mass_in_electron_masses": 0.417, "unscreened_plasma_energy_eV": 1.6, "states_at_the_fermi_level_per_eV_cm3": 6.6e+21}, "rigid_bands'_change_with_spin_orbit_coupling": {"fermi_level's_depth_eV": 0.0, "optical_mass_percent": 0}}, "band_at_the_fermi_surface": {"slope_over_the_undoped_band's": 1.01, "at_each_pair_of_k_points": [1.05, 1.0, 1.0, 1.0], "with_only_the_seven_nearest_put_down_to_the_array": 1.0, "with_the_array's_own_slowing": 0.88, "weight_kept_percent": 84, "on_the_dopant_percent": 3.0, "mostly_in_its_shell": "s", "on_the_replaced_atom_when_undoped_percent": 1.2}}, "TASK, a meta-GGA made for band gaps": {"k_mesh": "6×6×6, shifted off Γ", "spin": "It was run without spin.", "outcome": "Each dopant gives 1 free electron to the host's conduction band, or 7.7×10²⁰ cm⁻³.", "undoped_gap_eV": 2.371, "gap_change_eV": -0.019, "conduction_edge": {"shift_eV": -0.078, "weight_kept_percent": 90, "on_the_dopant_percent": 3.1}, "valence_edge": {"shift_eV": -0.059, "weight_kept_percent": 99, "on_the_dopant_percent": 1.8}, "next_valleys": [{"band": "conduction", "at": "L", "from_the_edge_when_undoped_eV": 0.232, "change_eV": 0.042}, {"band": "conduction", "at": "Γ", "from_the_edge_when_undoped_eV": 0.797, "change_eV": -0.018}], "free_electrons": {"with_the_dopant": {"fermi_level_above_the_conduction_edge_eV": 0.236, "fermi_level_above_the_valence_edge_eV": 2.588, "optical_mass_in_electron_masses": 0.399, "unscreened_plasma_energy_eV": 1.63}, "undoped_in_a_uniform_background": {"gap_change_eV": -0.023, "fermi_level_above_the_conduction_edge_eV": 0.225, "optical_mass_in_electron_masses": 0.4, "unscreened_plasma_energy_eV": 1.63}, "undoped_with_rigid_bands": {"fermi_level_above_the_conduction_edge_eV": 0.22, "optical_mass_in_electron_masses": 0.399, "unscreened_plasma_energy_eV": 1.63, "states_at_the_fermi_level_per_eV_cm3": 6.2e+21}}, "band_at_the_fermi_surface": {"slope_over_the_undoped_band's": 1.0, "at_each_pair_of_k_points": [1.05, 0.99, 0.99, 1.0], "with_only_the_seven_nearest_put_down_to_the_array": 1.0, "with_the_array's_own_slowing": 0.9, "weight_kept_percent": 87, "on_the_dopant_percent": 2.7, "mostly_in_its_shell": "s", "on_the_replaced_atom_when_undoped_percent": 1.2}}, "LAK, a meta-GGA made for gaps and bonding": {"k_mesh": "6×6×6, shifted off Γ", "spin": "It was run without spin.", "outcome": "Each dopant gives 1 free electron to the host's conduction band, or 7.7×10²⁰ cm⁻³.", "undoped_gap_eV": 2.245, "gap_change_eV": -0.002, "conduction_edge": {"shift_eV": -0.062, "weight_kept_percent": 89, "on_the_dopant_percent": 3.3}, "valence_edge": {"shift_eV": -0.06, "weight_kept_percent": 99, "on_the_dopant_percent": 1.7}, "next_valleys": [{"band": "conduction", "at": "L", "from_the_edge_when_undoped_eV": 0.23, "change_eV": 0.026}, {"band": "conduction", "at": "Γ", "from_the_edge_when_undoped_eV": 0.665, "change_eV": -0.016}], "free_electrons": {"with_the_dopant": {"fermi_level_above_the_conduction_edge_eV": 0.219, "fermi_level_above_the_valence_edge_eV": 2.462, "optical_mass_in_electron_masses": 0.441, "unscreened_plasma_energy_eV": 1.55}, "undoped_in_a_uniform_background": {"gap_change_eV": 0.0, "fermi_level_above_the_conduction_edge_eV": 0.211, "optical_mass_in_electron_masses": 0.441, "unscreened_plasma_energy_eV": 1.55}, "undoped_with_rigid_bands": {"fermi_level_above_the_conduction_edge_eV": 0.212, "optical_mass_in_electron_masses": 0.44, "unscreened_plasma_energy_eV": 1.55, "states_at_the_fermi_level_per_eV_cm3": 5.9e+21}}, "band_at_the_fermi_surface": {"slope_over_the_undoped_band's": 1.0, "at_each_pair_of_k_points": [1.04, 0.99, 0.99, 0.99], "with_only_the_seven_nearest_put_down_to_the_array": 0.99, "with_the_array's_own_slowing": 0.89, "weight_kept_percent": 85, "on_the_dopant_percent": 3.0, "mostly_in_its_shell": "s", "on_the_replaced_atom_when_undoped_percent": 1.2}}, "agreement": "The methods agree on the number of free carriers. At the undoped lattice the gap narrows in HSE06 and TASK, and changes by no more than 0.01 eV in r²SCAN and LAK. Against the rigid bands', the optical mass changes by no more than 8% in HSE06, r²SCAN, TASK and LAK."}, "run_times": ["PBEsol relaxation of a doped cell in VASP, 6 runs (64 atoms): 215 to 404 s each on 8 vCPUs (AMD EPYC).", "r²SCAN relaxation of a doped cell in VASP, 2 runs (64 atoms): 646 to 3,372 s each on 32 vCPUs (AMD EPYC).", "r²SCAN bands of the doped cell in VASP (64 atoms): 750 s on 32 vCPUs (Intel Xeon).", "r²SCAN stress of the doped cell in VASP (64 atoms): 1,589 s on 32 vCPUs (AMD EPYC).", "r²SCAN stress of the undoped cell in VASP (64 atoms): 1,033 s on 32 vCPUs (Intel Xeon).", "r²SCAN bands of the undoped cell in VASP (64 atoms): 984 s on 32 vCPUs (AMD EPYC).", "r²SCAN bands of the undoped cell with carriers in a uniform background in VASP (64 atoms): 1,163 s on 32 vCPUs (AMD EPYC).", "TASK bands of the doped cell in VASP (64 atoms): 1,343 s on 32 vCPUs (AMD EPYC).", "TASK bands of the undoped cell in VASP (64 atoms): 3,994 s on 32 vCPUs (AMD EPYC).", "TASK bands of the undoped cell with carriers in a uniform background in VASP (64 atoms): 3,231 s on 32 vCPUs (AMD EPYC).", "LAK bands of the doped cell in VASP (64 atoms): 773 s on 32 vCPUs (AMD EPYC).", "LAK bands of the undoped cell in VASP (64 atoms): 972 s on 32 vCPUs (AMD EPYC).", "LAK bands of the undoped cell with carriers in a uniform background in VASP (64 atoms): 1,326 s on 32 vCPUs (Intel Xeon).", "HSE06 bands of the doped cell in VASP (64 atoms): 6,995 s on 32 vCPUs (AMD EPYC).", "HSE06 bands of the undoped cell in VASP (64 atoms): 5,835 s on 32 vCPUs (AMD EPYC).", "HSE06 bands of the undoped cell with carriers in a uniform background in VASP (64 atoms): 5,178 s on 32 vCPUs (AMD EPYC)."]}